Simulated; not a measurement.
{"material": "amorphous Ge₄₄Se₃₈Te₁₈", "nominal_atomic_percent": {"Ge": 44.0, "Se": 38.0, "Te": 18.0}, "how_its_cells_were_made": "A learned potential (a NEP) cooled 6 melts of about 100 atoms (starting temperature 1200 K) at 0.7 K/ps, under 0.3 GPa, and another, PET-MAD, annealed them. VASP, in r²SCAN+rVV10 without spin, then relaxed each glass's atoms and volume at 0 K. The melts were cooled under a load, which was chosen to bring six trial glasses near their measured densities. So fast a quench leaves more disorder than a real glass has, and the composition may really crystallise or unmix.", "cell": "Number 1 of 6. One cell's values scatter about the glass's.", "atoms_in_the_cell": {"Ge": 44, "Se": 38, "Te": 18}, "structure": {"method": "A learned potential's quench, last relaxed in r²SCAN+rVV10 by our DFT code.", "cubic_cell_side_angstrom": 14.235, "positions_angstrom": {"Ge": [[8.25, 12.07, 2.16], [0.65, 7.7, 0.99], [5.94, 2.61, 7.87], [2.01, 7.95, 5.38], [11.51, 5.5, 14.11], [0.28, 0.05, 11.6], [9.92, 11.04, 10.89], [8.0, 3.69, 12.45], [1.25, 4.66, 3.35], [12.79, 12.53, 8.41], [2.82, 5.72, 4.84], [10.91, 0.74, 1.53], [13.33, 12.19, 11.79], [5.86, 0.75, 13.93], [0.08, 4.16, 6.86], [0.58, 8.23, 7.45], [5.12, 4.34, 0.31], [7.87, 6.33, 2.15], [5.35, 6.24, 2.0], [7.48, 13.68, 3.78], [2.9, 1.07, 9.41], [2.17, 8.42, 9.41], [8.8, 5.48, 5.13], [0.71, 8.64, 3.4], [3.59, 8.91, 13.44], [11.03, 12.12, 0.28], [5.24, 9.12, 10.01], [13.63, 0.45, 9.32], [10.71, 8.85, 9.68], [4.53, 3.13, 11.81], [0.65, 13.75, 0.9], [4.86, 14.15, 6.12], [4.8, 11.81, 2.12], [9.13, 3.89, 7.78], [11.43, 13.49, 5.13], [13.48, 1.69, 3.62], [3.36, 11.26, 4.09], [11.31, 3.26, 10.98], [12.99, 9.6, 6.41], [12.28, 8.81, 13.05], [6.72, 10.95, 13.22], [9.53, 0.45, 9.6], [7.24, 9.91, 8.75], [13.49, 6.31, 10.63]], "Se": [[8.19, 4.22, 3.24], [13.33, 6.43, 8.19], [5.3, 2.12, 5.51], [6.66, 10.31, 2.12], [13.58, 10.79, 9.88], [3.23, 10.46, 10.04], [2.53, 4.49, 6.83], [2.82, 13.25, 5.34], [12.69, 8.85, 4.2], [13.81, 1.17, 13.55], [8.41, 8.17, 10.02], [4.97, 0.12, 8.56], [5.09, 5.42, 4.24], [3.96, 8.11, 1.61], [13.77, 11.9, 6.33], [10.14, 2.29, 12.76], [11.67, 1.86, 9.02], [6.71, 12.65, 5.81], [5.83, 8.6, 12.38], [9.81, 4.81, 9.88], [7.29, 5.21, 7.03], [1.07, 5.28, 1.1], [11.12, 13.11, 11.63], [13.63, 5.27, 4.71], [3.12, 3.37, 9.94], [7.09, 2.85, 0.52], [1.15, 0.99, 7.8], [11.36, 6.76, 11.76], [3.46, 2.66, 13.92], [10.71, 4.42, 6.12], [12.69, 1.33, 5.83], [8.34, 1.64, 7.57], [1.22, 11.0, 3.14], [5.25, 5.33, 12.35], [6.35, 1.71, 11.35], [13.02, 13.76, 2.65], [12.27, 7.66, 1.03], [2.63, 14.02, 11.38]], "Te": [[9.78, 9.94, 13.35], [8.89, 7.84, 4.07], [1.78, 2.11, 3.43], [8.82, 6.25, 13.97], [10.26, 12.77, 7.78], [10.52, 9.18, 7.03], [7.41, 11.98, 10.61], [9.46, 1.08, 3.99], [5.29, 0.16, 2.53], [3.91, 11.69, 13.89], [10.5, 11.04, 2.79], [1.09, 7.77, 11.74], [8.24, 13.45, 14.14], [12.07, 3.16, 2.04], [4.25, 6.95, 8.85], [4.13, 9.41, 5.73], [13.84, 11.27, 14.16], [13.79, 3.9, 11.49]]}}, "density": {"method": "The volume that VASP's r²SCAN+rVV10 gave after the learned potential's quench.", "known_error": "It was about 4% under the measured density in 32 chalcogenide glasses and films.", "g_per_cm3": 4.89}, "thermal_conductivity": {"method": "Calculated by the harmonic theory of Allen and Feldman, in r²SCAN+rVV10 without spin, by our plane-wave PAW DFT code. That relaxed the cell's atoms again at its volume, to 0.003 eV/Å, and found its force constants by perturbation theory, at 300 eV and Γ. They were interpolated to 4×4×4 wavevectors, with the long-ranged forces of the Born charges. A mode's diffusivity sums its couplings to the others by the heat flux, and we gave that sum's delta function a Gaussian's standard deviation of 0.38 meV, which is four spacings of the lower half of the modes. The modes have Bose–Einstein statistics, and the structure is frozen at every temperature. Anharmonicity, the long free paths of sound waves, any electrons' heat and a film's interfaces are left out.", "known_error": "It usually reads low, and it failed its check on changes. For about 35 chalcogenide glasses and films at room temperature, it gave a median of about 0.75 of the measured value, and 0.6 to 1.15 for eight in ten. Most bulk selenides read about 0.7, as did Ge₂Sb₂Te₅, the best-measured film, while one laboratory's films and two Te-rich glasses mostly read high. It followed the changes among bulk Ge–Ga–Se glasses, but among like tellurides it did worse than assuming none. Other temperatures are unchecked, and many such glasses soften or crystallise below 600 K.", "at_300_k_w_per_m_k": 0.169, "along_x_y_and_z_at_300_k_w_per_m_k": [0.165, 0.152, 0.189], "by_temperature_w_per_m_k": {"100 K": 0.153, "150 K": 0.162, "200 K": 0.166, "250 K": 0.167, "300 K": 0.169, "400 K": 0.17, "500 K": 0.17, "600 K": 0.17}}, "dielectric_response": {"method": "Perturbation theory in r²SCAN+rVV10 by our DFT code, on one shifted k-point, with the ions' part from the harmonic modes at Γ. One soft mode can dominate that part in a cell.", "known_error": "These weren't checked against measurements, and defect levels in a quenched cell's gap can inflate them. In 99 chalcogenide cells the electronic constant was a median 6% above that of a method in VASP, and the static one 9%. In this cell, the program warned that the k-points may be too few for this response.", "electronic_dielectric_constant": 11.3, "static_dielectric_constant": 18.2, "mean_born_charges_e": {"Ge": 2.09, "Se": -1.78, "Te": -1.35}}, "run_times": ["r²SCAN+rVV10 relaxation, perturbation theory with a field and Allen–Feldman sums in our DFT code (100 atoms): 1,026 s on 16 vCPUs (AMD EPYC)."]}